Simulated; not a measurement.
{"series": "A molecule breaks one of a surface atom's bonds (the etchant: Cl₂; the proton's relay: none; the surface: Si(100)-(2×1), with one Cl on each dimer atom; the site: 1; the atom's end groups at first: Cl; the atom's replaced neighbours: 3 Ge; the kind of bond: one to the solid; the earlier steps' gas: Cl₂)", "what_changes": "the number of earlier steps on that atom, and where an atom has unlike bonds the one that breaks", "about": "These values are gathered from the members' own records, and the series may have further members that aren't given here. A pair of members is compared in the methods that have both. The methods disagree on it if two put it in opposite orders, each by more than any stated margin, and it's otherwise too close to tell if one is within that margin. Signs are counted likewise. A percentage is null where the mean size is within the margin. Agreement between methods doesn't show that they're right.", "quantities": [{"quantity": "the adsorption energy, in eV", "methods_and_checks": ["Plane-wave PAW DFT on slabs in the DFT code, with no zero-point terms. A learned potential proposed the structures, r²SCAN+rVV10 converged them, and any other method is a single point on those. Where 17 saddles from the same search were set against experiments, mostly for small molecules on silicon and metals, r²SCAN+rVV10's energy from the gas was off by 0.38 eV on average (70% of their mean size), and too low in 16. Against seven measured activation energies of eliminations from silanes, halodisilanes and germanes in the gas, r²SCAN+rVV10 with zero-point terms was off by 0.18 eV on average (8%), and missed our mark on the changes between like reactions (0.28 eV off, or about 100% of their mean size). On those molecules ωB97M-V (7%) and CCSD(T) (5%) met our marks. The highest step of one atom's removal didn't predict the measured activation energies of eight whole etches of Si and SiO₂, and missed our mark. Three of those, all by halogens or their atoms, had a stage for which no path to a stable product was found, and the other five were off by 0.8 eV on average (about 80%). RPBE has no dispersion term, so can put a state that dispersion binds, as it does a large adsorbed molecule, far too high. The methods' agreement is therefore also counted without it."], "members": [{"member": "0, (*Ge)₂(*GeCl)SiCl, bond to *GeCl (a dimer bond)", "note": "Its own record lists a doubt. A search for the etchant's first reaction there has a record of its own.", "r²SCAN+rVV10": -0.21, "HSE06-D3(BJ)": -0.21, "rev-vdW-DF2": -0.19, "RPBE": 0.12, "ωB97M-V": -0.19}, {"member": "1, (*Ge)₂SiCl₂, bond to *Ge (a back bond)", "note": "Its own record lists a doubt. Its layer is crowded, and the value includes that strain or its relief.", "r²SCAN+rVV10": -0.23, "HSE06-D3(BJ)": -0.22, "rev-vdW-DF2": -0.2, "RPBE": 0.17, "ωB97M-V": -0.22}], "agreement": {"margin": 0.03, "all methods but RPBE": {"on_each_member's_sign": {"agree": 2, "disagree": 0}, "on_each_pair's_order": {"agree": 0, "disagree": 0, "too_close_to_tell": 1}}, "all methods": {"on_each_member's_sign": {"agree": 0, "disagree": 2}, "on_each_pair's_order": {"agree": 0, "disagree": 0, "too_close_to_tell": 1}}, "HSE06-D3(BJ) against r²SCAN+rVV10": {"on_each_member's_sign": {"agree": 2, "disagree": 0}, "on_each_pair's_order": {"agree": 0, "disagree": 0, "too_close_to_tell": 1}, "mean_difference": 0.005, "mean_absolute_difference_as_percent_of_the_mean_size": 2.3, "mean_absolute_difference_in_changes_between_members_as_percent_of_their_mean_size": null}, "rev-vdW-DF2 against r²SCAN+rVV10": {"on_each_member's_sign": {"agree": 2, "disagree": 0}, "on_each_pair's_order": {"agree": 0, "disagree": 0, "too_close_to_tell": 1}, "mean_difference": 0.025, "mean_absolute_difference_as_percent_of_the_mean_size": 11.4, "mean_absolute_difference_in_changes_between_members_as_percent_of_their_mean_size": null}, "ωB97M-V against r²SCAN+rVV10": {"on_each_member's_sign": {"agree": 2, "disagree": 0}, "on_each_pair's_order": {"agree": 0, "disagree": 0, "too_close_to_tell": 1}, "mean_difference": 0.015, "mean_absolute_difference_as_percent_of_the_mean_size": 6.8, "mean_absolute_difference_in_changes_between_members_as_percent_of_their_mean_size": null}, "RPBE against r²SCAN+rVV10": {"on_each_member's_sign": {"agree": 0, "disagree": 2}, "on_each_pair's_order": {"agree": 0, "disagree": 0, "too_close_to_tell": 1}, "mean_difference": 0.365, "mean_absolute_difference_as_percent_of_the_mean_size": 165.9, "mean_absolute_difference_in_changes_between_members_as_percent_of_their_mean_size": null}}}, {"quantity": "the reaction energy, in eV", "methods_and_checks": ["Plane-wave PAW DFT on slabs in the DFT code, with no zero-point terms. A learned potential proposed the structures, r²SCAN+rVV10 converged them, and any other method is a single point on those. Where 17 saddles from the same search were set against experiments, mostly for small molecules on silicon and metals, r²SCAN+rVV10's energy from the gas was off by 0.38 eV on average (70% of their mean size), and too low in 16. Against seven measured activation energies of eliminations from silanes, halodisilanes and germanes in the gas, r²SCAN+rVV10 with zero-point terms was off by 0.18 eV on average (8%), and missed our mark on the changes between like reactions (0.28 eV off, or about 100% of their mean size). On those molecules ωB97M-V (7%) and CCSD(T) (5%) met our marks. The highest step of one atom's removal didn't predict the measured activation energies of eight whole etches of Si and SiO₂, and missed our mark. Three of those, all by halogens or their atoms, had a stage for which no path to a stable product was found, and the other five were off by 0.8 eV on average (about 80%). RPBE has no dispersion term, so can put a state that dispersion binds, as it does a large adsorbed molecule, far too high. The methods' agreement is therefore also counted without it."], "members": [{"member": "0, (*Ge)₂(*GeCl)SiCl, bond to *GeCl (a dimer bond)", "note": "Its own record lists a doubt. A search for the etchant's first reaction there has a record of its own. It's to the lowest product found. The first search's product gives -1.40 eV in r²SCAN+rVV10. In the lowest product Cl82 bridges Si49 and Ge52, which the equation doesn't show. r²SCAN+rVV10 chose that product, and in ωB97M-V the record's other one is lower. In the lowest product one of the etchant's atoms bridges two others.", "r²SCAN+rVV10": -1.47, "HSE06-D3(BJ)": -1.34, "rev-vdW-DF2": -1.33, "RPBE": 0.01, "ωB97M-V": -1.45}, {"member": "1, (*Ge)₂SiCl₂, bond to *Ge (a back bond)", "note": "Its own record lists a doubt. Its layer is crowded, and the value includes that strain or its relief.", "r²SCAN+rVV10": -2.54, "HSE06-D3(BJ)": -2.42, "rev-vdW-DF2": -2.31, "RPBE": -1.3, "ωB97M-V": -2.6}, {"member": "2, (*Ge)SiCl₃, bond to *Ge (a back bond)", "note": "Its own record lists a doubt. A search for the etchant's first reaction there has a record of its own. Earlier steps left its group in a pit, and the value includes the relief of any strain there. Its layer is crowded, and the value includes that strain or its relief.", "r²SCAN+rVV10": -4.04, "HSE06-D3(BJ)": -3.75, "rev-vdW-DF2": -3.66, "RPBE": -4.79, "ωB97M-V": -3.85}], "agreement": {"margin": 0.03, "all methods but RPBE": {"on_each_member's_sign": {"agree": 3, "disagree": 0}, "on_each_pair's_order": {"agree": 3, "disagree": 0}}, "all methods": {"on_each_member's_sign": {"agree": 2, "disagree": 0, "too_close_to_tell": 1}, "on_each_pair's_order": {"agree": 3, "disagree": 0}}, "HSE06-D3(BJ) against r²SCAN+rVV10": {"on_each_member's_sign": {"agree": 3, "disagree": 0}, "on_each_pair's_order": {"agree": 3, "disagree": 0}, "mean_difference": 0.18, "mean_absolute_difference_as_percent_of_the_mean_size": 6.7, "mean_absolute_difference_in_changes_between_members_as_percent_of_their_mean_size": 6.6}, "rev-vdW-DF2 against r²SCAN+rVV10": {"on_each_member's_sign": {"agree": 3, "disagree": 0}, "on_each_pair's_order": {"agree": 3, "disagree": 0}, "mean_difference": 0.25, "mean_absolute_difference_as_percent_of_the_mean_size": 9.3, "mean_absolute_difference_in_changes_between_members_as_percent_of_their_mean_size": 9.3}, "ωB97M-V against r²SCAN+rVV10": {"on_each_member's_sign": {"agree": 3, "disagree": 0}, "on_each_pair's_order": {"agree": 3, "disagree": 0}, "mean_difference": 0.05, "mean_absolute_difference_as_percent_of_the_mean_size": 3.4, "mean_absolute_difference_in_changes_between_members_as_percent_of_their_mean_size": 9.7}, "RPBE against r²SCAN+rVV10": {"on_each_member's_sign": {"agree": 2, "disagree": 0, "too_close_to_tell": 1}, "on_each_pair's_order": {"agree": 3, "disagree": 0}, "mean_difference": 0.657, "mean_absolute_difference_as_percent_of_the_mean_size": 43.1, "mean_absolute_difference_in_changes_between_members_as_percent_of_their_mean_size": 86.8}}}]}